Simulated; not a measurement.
{"formula": "ZrMo2Mn9", "space_group": "Cm", "property": "Bader charges", "method": {"name": "r²SCAN, with Bader's analysis of the density", "program": "our DFT code", "known_error": "In our tests on over 100 crystals, our DFT code's and VASP's mean charges of an element differed by 0.01 e in the median, and by about 0.3 e at most, in perchlorates, where our DFT code's match a calculation with all the electrons."}, "notes": ["Sites are numbered by element in the order of the structure's list, and are given only where an element's atoms differ by 0.05 e or more.", "A Bader charge is not an oxidation state: in a salt it's usually smaller, and in an alloy it also counts how the atoms share the space.", "Our own script averages the atoms' charges, and gives any maximum of the density on a bond between two like atoms of a non-metal or metalloid to those atoms.", "Electrons between the atoms, as in an electride, count as an atom's unless the density has a maximum there.", "The remaining notes are on the crystal's structure and ground state.", "A non-collinear magnetic order, of which none was calculated, may be lower.", "r²SCAN can give a metal moments that are too large, or that the real one lacks, and can choose the wrong order.", "r²SCAN's large moments on Mn made several metals' volumes over 5% too large in our tests."], "caution": "The crystal's structure or ground state is in some doubt; see the notes after the results.", "values": {"mean_charges_e": {"Zr": 1.46, "Mo": 0.14, "Mn": -0.19}, "charges_of_unlike_sites_e": {"Mn1": -0.29, "Mn2": -0.2, "Mn3": -0.21, "Mn4": -0.2, "Mn5": -0.32, "Mn6": -0.13, "Mn7": -0.13}, "mean_basin_volumes_Å3": {"Zr": 14.9, "Mo": 17.2, "Mn": 13.4}}, "structure": {"cell": {"a": 8.4, "b": 5.039, "c": 8.545, "beta": 109.9}, "sites": [["Zr", "2a", 0, 0, 0], ["Mo", "2a", 0.1254, 0, 0.4394], ["Mo", "2a", 0.8316, 0, 0.561], ["Mn", "2a", 0.3372, 0, 0.004], ["Mn", "2a", 0.3751, 0, 0.7351], ["Mn", "2a", 0.4782, 0, 0.5011], ["Mn", "2a", 0.5679, 0, 0.2656], ["Mn", "2a", 0.6617, 0, 0.9984], ["Mn", "4b", 0.1314, 0.2462, 0.7399], ["Mn", "4b", 0.3107, 0.2521, 0.2624]], "relaxed_in": "r²SCAN", "starting_structure": "a calculated one from the Alexandria database"}, "ground_state": {"method": "r²SCAN", "program": "our DFT code", "energy_above_hull_meV_per_atom": 157, "magnetic_order": "ferrimagnetic", "kind_of_order_is_decided_in_this_method": false}, "notes_on_the_results": {"notes": ["The remaining notes are on the crystal's structure and ground state.", "The crystal's relaxation began in space group R-3m with 12 atoms in the primitive cell, and didn't keep that symmetry.", "The magnetic order is undecided, since the lowest states are too close to rank with confidence.", "Against the structure on which the magnetic orders were first compared, the lowest one's relaxation strains the crystal by up to 2.2% and shifts atoms by up to 0.19 Å."]}, "run_times": {"this_property": ["Our DFT code, r²SCAN single point with Bader charges (12 atoms, 500 k-points, spin-polarised): 2.5 min on 16 vCPUs (AMD EPYC)."]}}